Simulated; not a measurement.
{"formula": "CaCo2P2", "space_group": "I4/mmm", "property": "phonon-limited electrical resistivity", "method": {"name": "Harmonic phonons and their coupling to each spin's electrons by linear response in PBEsol, without spin–orbit coupling, and then the Boltzmann equation with the spins held in the ground state's order, whose result our own script scales to the converged plasma energies", "program": "dft", "known_error": "It leaves out magnons and disorder of the spins, and in our tests it gave 0.24 to 0.79 times the measured resistivities of seven magnets that are ordered at 300 K, and Fe's current a polarisation of 21%, against 77% measured in a film (arXiv:2412.20531)."}, "notes": ["The mesh of phonons stands for a supercell 11 Å wide.", "The resistivity that is given without an axis is the inverse of the conductivity's mean over directions, any mean free path is a mean too, and each plasma energy a root mean square.", "The current is shared between the spins by Ziman's formula, as if only phonons scattered, and no collision flipped a spin.", "Magnons and disorder of the spins are left out. They add to the resistivity and mix the two spins' currents, the more so the nearer the ordering temperature is, which isn't calculated here.", "A magnet's phonons are interpolated plainly, with no correction from the mesh for the Fermi surface, which can put λ a fifth or more off.", "These numbers are for spins that are held in order, which can itself make directions differ. If the real crystal orders only below 300 K, or not at all, then at 300 K its current isn't polarised, and any disordered moments may scatter more than the phonons do.", "It's in PBEsol since the DFT code's linear response in r²SCAN doesn't take magnets.", "The remaining notes are on the crystal's structure and ground state.", "r²SCAN can give a metal moments that are too large, or that the real one lacks, and can choose the wrong order."], "caution": "Some of these results are doubtful; see the notes after them.", "structure": {"cell": {"a": 3.84, "c": 9.527}, "sites": [["Ca", "2a", 0, 0, 0], ["Co", "4d", 0, 0.5, 0.25], ["P", "4e", 0, 0, 0.366]], "relaxed_in": "r²SCAN", "starting_structure": "a calculated one from the Materials Project"}, "values": {"resistivity_300K_microohm_cm": 20, "resistivity_by_axis_300K_microohm_cm": {"a": 25, "c": 15}, "current_weighted_mean_free_path_300K_nm": 8.1, "currents_spin_polarisation_towards_the_majority_percent": -21, "largest_size_of_that_polarisation_along_any_direction_percent": 22, "carriers_by_spin": {"majority": {"plasma_energy_eV": 3.0, "states_at_fermi_level_per_eV_per_atom": 0.34, "electron_phonon_coupling_lambda": 0.42, "transport_electron_phonon_coupling": 0.44}, "minority": {"plasma_energy_eV": 2.6, "states_at_fermi_level_per_eV_per_atom": 0.18, "electron_phonon_coupling_lambda": 0.22, "transport_electron_phonon_coupling": 0.22}}}, "measured": ["The measured Néel temperature is 113 K, by magnetic susceptibility and neutron diffraction, on a powder (Reehuis et al., Journal of Alloys and Compounds, 1998)."], "ground_state": {"method": "r²SCAN", "program": "dft", "energy_above_hull_meV_per_atom": 0, "magnetic_order": "ferromagnetic"}, "notes_on_the_results": {"notes": ["The values aren't for the structure given, but for the one to which it relaxes again in PBEsol, where its volume is 3.3% smaller. The moments within its atoms' spheres are 30% below the ground state's, and its net moment is 1.04 μB per formula unit, against the ground state's 1.41.", "Any mean free path isn't scaled to the converged plasma energies, and its convergence wasn't checked. With an eighth of the points on the mesh for the Fermi surface, the resistivity differs by up to 1%. For any spin that carries much of the current, the full mesh's density of states is within 3% of the converged one. The phonons' own mesh wasn't refined. The phonons were calculated directly at none of the wavevectors that would double the primitive cell, so an instability there could be missed."]}, "run_times": {"this_property": ["PBEsol single point, 2 runs (5 atoms, spin-polarised): 5 s (147 k-points) and 25 s (1,600 k-points) on 4 vCPUs (AMD EPYC).", "PBEsol relaxation (5 atoms, 512 k-points, spin-polarised, 6 steps): 25 s on 4 vCPUs (AMD EPYC).", "PBEsol DFPT electron–phonon coupling with its ground state and Boltzmann resistivity (5 atoms, 9×9×9 k-mesh, 3×3×3 q-mesh, 22×22×22 fine k- and q-mesh, spin-polarised): 11 min on 60 vCPUs (AMD EPYC).", "Together these used 11 vCPU-hours."]}}